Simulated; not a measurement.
{"formula": "SrPtAu2In", "space_group": "Imm2", "property": "Bader charges", "method": {"name": "r²SCAN, with Bader's analysis of the density", "program": "our DFT code", "known_error": "In our tests on over 100 crystals, our DFT code's and VASP's mean charges of an element differed by 0.01 e in the median, and by about 0.3 e at most, in perchlorates, where our DFT code's match a calculation with all the electrons."}, "notes": ["Sites are numbered by element in the order of the structure's list, and are given only where an element's atoms differ by 0.05 e or more.", "A Bader charge is not an oxidation state: in a salt it's usually smaller, and in an alloy it also counts how the atoms share the space.", "Our own script averages the atoms' charges, and gives any maximum of the density on a bond between two like atoms of a non-metal or metalloid to those atoms.", "Electrons between the atoms, as in an electride, count as an atom's unless the density has a maximum there.", "The values leave out spin–orbit coupling."], "structure": {"cell": {"a": 4.082, "b": 4.416, "c": 12.626}, "sites": [["Sr", "2a", 0, 0, 0], ["Pt", "2a", 0, 0, 0.4043], ["Au", "2a", 0, 0, 0.614], ["Au", "2b", 0, 0.5, 0.2725], ["In", "2b", 0, 0.5, 0.7584]], "relaxed_in": "r²SCAN", "starting_structure": "a calculated one from the Alexandria database"}, "values": {"mean_charges_e": {"Sr": 1.46, "Pt": -0.95, "Au": -0.62, "In": 0.72}, "charges_of_unlike_sites_e": {"Au1": -0.74, "Au2": -0.49}, "mean_basin_volumes_Å3": {"Sr": 18.6, "Pt": 25.4, "Au": 25.3, "In": 19.2}}, "ground_state": {"method": "r²SCAN", "program": "our DFT code", "energy_above_hull_meV_per_atom": 98, "magnetic_order": "none"}, "run_times": {"this_property": ["Our DFT code, r²SCAN single point with Bader charges (5 atoms, 768 k-points): 36 s on 4 vCPUs (AMD EPYC)."]}}